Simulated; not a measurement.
{"formula": "Li2SiO3", "space_group": "Cmc2_1", "property": "an insulator's gap by GW with its levels iterated, and r²SCAN's screening held", "method": {"name": "evGW₀, starting from the crystal as relaxed in r²SCAN", "program": "VASP 6.6.1; our DFT code", "as_run": ["evGW₀, by VASP on top of our DFT code's G₀W₀, on the structure that r²SCAN relaxed in our DFT code, without spin–orbit coupling or phonons. The levels in G are iterated, while the orbitals and the screening stay r²SCAN's."], "by_quantity": ["band gap, least direct gap: evGW₀"], "in_general": "The quasiparticle levels are put back into the Green's function until they reproduce themselves, while the orbitals and the screening stay r²SCAN's. That suits s and p semiconductors, and fails where r²SCAN's bands are poor. Spin–orbit coupling and phonons are left out. On nine simple solids it missed measured gaps, with phonons' effect removed, by 0.1 eV on average and 0.4 at worst. Our DFT code calculates the first step and VASP the further cycles. Our own scripts extrapolate the first step in plane waves and k-points, add the cycles' change, and interpolate onto denser bands."}, "notes": ["evGW₀, by VASP on top of our DFT code's G₀W₀, on the structure that r²SCAN relaxed in our DFT code, without spin–orbit coupling or phonons. The levels in G are iterated, while the orbitals and the screening stay r²SCAN's."], "structure": {"cell": {"a": 9.354, "b": 5.364, "c": 4.665}, "sites": [["Li", "8b", 0.1741, 0.1562, 0], ["Si", "4a", 0, 0.3282, 0.4959], ["O", "4a", 0, 0.3844, 0.8503], ["O", "8b", 0.1452, 0.1902, 0.4127]], "relaxed_in": "r²SCAN", "starting_structure": "a measured one from the Crystallography Open Database"}, "values": {"band_gap_by_evGW₀_in_eV": 9.37, "least_direct_gap_by_evGW₀_in_eV": 9.74}, "notes_on_the_results": {"notes": ["Band gap by evGW₀: 9.37 eV, indirect, from the zone-boundary point k = (0, 0, 0.5) to Γ. The least direct gap is 9.74 eV, at Γ. Here k is in the reciprocal axes of the conventional cell.", "Between the two edge states r²SCAN gives a gap of 6.07 eV, one step of GW from it gives 8.99 and evGW₀ gives 9.37.", "One step keeps only the share Z of the correction, 0.81 at the top and 0.87 at the bottom, and iterating the levels restores part of the rest.", "Convergence: the first step is our DFT code's, extrapolated in its k-mesh and basis, with a remainder that is fitted to higher cutoffs in small cells. What the cycles add to it is VASP's, on 32 k-points with the screening cut off at 100 eV. The numerical error is about ±0.11 eV, its largest part from the first step's extrapolations."], "on_the_method": {"caveats": ["The numerical error is about ±0.11 eV, its largest part from the first step's extrapolations."], "uncertainty_of_the_calculation": {"band gap": "0.11 eV"}}}, "run_times": {"this_calculation": ["Our DFT code, G₀W₀@r²SCAN quasiparticle energies with their ground state, 6 runs (12 atoms): from 22 s (2×2×2 k-mesh, 294 bands, 100 eV screening cutoff) to 7.7 min (64 k-points, 294 bands, 100 eV screening cutoff) on 4 vCPUs (AMD EPYC), summing to 17 min.", "Our DFT code, r²SCAN single point with band energies (12 atoms, 96 k-points, bands at 14 k-points): 7 s on 4 vCPUs (AMD EPYC)."]}}